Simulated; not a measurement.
{"material": "amorphous In₅₉Si₂₉Sn₁₂ oxide", "family": "amorphous oxide semiconductors", "design": {"base": "In", "second": "Sn", "second_percent": 12, "third": "Si", "third_percent": 29, "fourth": null, "fourth_percent": 0}, "nominal_atomic_percent": {"In": 21.81, "O": 63.03, "Si": 10.72, "Sn": 4.44}, "method": "One cell of this glass, which learned potentials quenched from the melt and DFT then relaxed. One cell's values scatter about the glass's. Springs kept the hot anions from pairing. So fast a quench leaves more disorder than a real glass has, and the composition may really crystallise or unmix. VASP then calculated the cells in r²SCAN+rVV10 at one k-point, without spin. A cell counts as relaxed if no force is over 0.15 eV/Å. A learned potential proposes how the ions follow a strain or a field, and directions in which it slides are pinned. That can leave one cell's modulus a fifth too high. The moduli are Voigt's averages, an upper bound. Neighbours are counted within 1.32 times the cation's usual distance to its three nearest anions, and their means are over the cations. The mean bond length averages each kind of bond's median. The formation energy is from the elements' crystals and molecules, whose runs had their own cutoff and k-meshes, with no correction. The electrons' responses are plain r²SCAN's. ε∞ is from our DFT code, by perturbation theory on a 3×3×3 mesh, with the cells as VASP had relaxed them. The ions' part of κ is VASP's, with Born charges from a finite field at one k-point. The spectrum is VASP's, of independent electrons on a 3×3×3 mesh, with the empty bands raised by HSE06's shift. Tauc's line is fitted where α is 30,000 to 200,000 per cm, and no gap is given where it ends well below the cells' lowest transitions. The index is at 633 nm, from our DFT code's ε∞, with that spectrum's dispersion.", "check_against_measurements": {"summary": "Against measurements on dense films and bulk glasses of oxides and oxynitrides, this method's mean error, and its root-mean-square error in a change, were: density 1% low and 5% (45 cases); Young's modulus 18% low and 21% (29 cases); index 1% high and 3% (34 cases); dielectric constant κ 3% low and 37% (76 cases); Tauc gap 13% low and 23% (31 cases, and 1 with no value). Over amorphous materials of all sorts, they were 1% high and 2% for 50 bond lengths, and 1% high and 13% for 53 coordination numbers. No formation energy or thermal conductivity was compared. Those cases had ε∞ from VASP's finite field at one k-point, so the index and κ with our DFT code's ε∞ haven't been compared with measurements.", "properties": {"density": {"bar": "met", "least_change_taken_as_resolved": "12%"}, "Young's modulus": {"bar": "missed, with an error in a change of 21% (23% among films), against a bar of 11% and 64% for predicting no change", "least_change_taken_as_resolved": "26%"}, "refractive index": {"bar": "missed, with an error in a change of 4.1% among films, against a bar of 3.5% and 19% for predicting no change", "least_change_taken_as_resolved": "7%"}, "dielectric constant κ": {"bar": "missed, with an error in a change of 37% (45% among films), against a bar of 15% and 90% for predicting no change", "least_change_taken_as_resolved": "57%"}, "mean bond length": {"bar": "missed, with an error in a change of 2.7% among films, against a bar of 2% and 22% for predicting no change", "least_change_taken_as_resolved": "4%"}, "mean coordination number": {"bar": "missed, with an error in a change of 13% (15% among films), against a bar of 10% and 69% for predicting no change", "least_change_taken_as_resolved": "17%"}}}, "atoms_in_the_cell": {"In": 22, "O": 63, "Si": 11, "Sn": 4}, "density_g_per_cm3": 5.382, "youngs_modulus_gpa": 87.465, "mean_coordination": 5.135, "mean_bond_length_angstrom": 2.017, "formation_energy_ev_per_atom": -2.141, "static_dielectric_constant": 11.342, "refractive_index": 1.925, "bulk_modulus_gpa": 73.981, "shear_modulus_gpa": 33.564, "electronic_dielectric_constant": 3.575, "hse06_gap_between_levels_at_gamma_ev": 2.93, "failures": [], "structure_from_the_learned_potential": {"cubic_cell_side_angstrom": 11.025, "positions_angstrom": {"In": [[10.227, 1.823, 0.352], [8.178, 9.726, 6.001], [6.389, 8.217, 8.545], [7.796, 2.295, 2.666], [0.801, 4.326, 2.668], [5.824, 10.262, 3.666], [2.426, 3.498, 8.91], [4.783, 3.003, 5.109], [2.39, 1.769, 2.2], [9.761, 5.259, 8.412], [2.835, 8.442, 4.238], [3.072, 8.457, 8.418], [5.385, 10.949, 7.182], [4.722, 4.851, 2.061], [0.805, 3.127, 5.737], [0.329, 6.83, 5.374], [9.85, 6.831, 0.789], [7.876, 3.292, 5.826], [7.836, 0.837, 9.043], [4.111, 9.377, 0.529], [10.87, 8.515, 8.617], [0.299, 9.666, 1.123]], "O": [[0.563, 4.756, 9.5], [8.26, 0.419, 10.984], [3.025, 3.797, 2.577], [1.146, 6.208, 0.726], [9.599, 1.124, 2.358], [10.129, 0.142, 4.74], [9.807, 1.815, 9.291], [3.933, 10.024, 5.088], [4.04, 1.349, 6.309], [0.854, 2.864, 1.118], [0.564, 2.308, 3.796], [2.13, 8.611, 1.144], [0.289, 1.345, 7.008], [7.514, 7.76, 6.637], [6.065, 3.321, 6.836], [2.242, 1.587, 9.273], [10.371, 3.582, 7.279], [9.863, 9.777, 7.161], [0.859, 8.83, 4.92], [8.021, 6.998, 2.158], [1.566, 7.277, 9.357], [10.309, 8.468, 10.611], [1.776, 6.929, 3.166], [3.132, 0.625, 0.687], [6.557, 2.509, 4.305], [6.884, 4.472, 2.171], [0.621, 0.188, 10.787], [0.915, 0.054, 2.615], [8.978, 3.566, 4.082], [3.926, 6.203, 7.733], [6.58, 10.916, 5.472], [5.813, 1.371, 8.631], [10.561, 6.862, 7.396], [2.923, 10.057, 9.857], [4.401, 9.142, 2.665], [6.634, 6.292, 9.182], [4.785, 9.04, 7.48], [9.271, 6.664, 4.86], [10.042, 8.534, 2.341], [1.785, 0.541, 5.216], [6.991, 5.696, 4.794], [7.219, 3.36, 9.273], [5.86, 10.264, 10.867], [3.782, 6.577, 1.462], [7.766, 9.11, 3.927], [6.628, 0.527, 2.116], [4.556, 3.76, 8.865], [10.046, 5.309, 2.175], [2.473, 6.884, 5.831], [1.422, 9.506, 7.661], [3.827, 1.358, 3.767], [8.575, 1.667, 7.086], [8.272, 5.162, 6.924], [2.267, 4.244, 6.943], [4.098, 4.898, 5.199], [0.656, 4.875, 4.679], [8.985, 5.563, 10.364], [5.489, 4.755, 0.113], [7.74, 9.318, 1.338], [8.521, 3.005, 0.798], [2.924, 5.118, 10.218], [7.265, 10.082, 8.096], [4.477, 7.8, 9.972]], "Si": [[3.347, 0.509, 5.08], [3.233, 5.546, 6.398], [8.418, 8.543, 2.569], [7.088, 10.682, 0.785], [1.505, 5.896, 10.149], [5.884, 2.991, 8.4], [10.785, 0.872, 3.452], [7.978, 6.402, 5.9], [10.044, 2.045, 7.719], [2.279, 7.075, 1.657], [2.226, 0.413, 10.353]], "Sn": [[4.745, 5.804, 9.573], [8.392, 5.376, 3.344], [0.447, 10.417, 6.13], [7.446, 4.44, 10.99]]}}, "structure_relaxed_by_dft": {"cubic_cell_side_angstrom": 11.003, "positions_angstrom": {"In": [[10.219, 1.859, 0.291], [8.101, 9.651, 6.041], [6.35, 8.417, 9.013], [7.723, 2.383, 2.482], [0.037, 4.032, 2.842], [5.771, 10.389, 3.633], [2.447, 3.465, 8.894], [4.766, 3.047, 4.883], [2.434, 1.74, 2.275], [9.837, 5.236, 8.295], [2.878, 8.365, 4.274], [3.03, 8.392, 8.424], [5.309, 10.924, 7.147], [4.748, 4.78, 2.016], [0.981, 3.084, 5.763], [0.33, 6.805, 5.243], [9.793, 6.922, 0.709], [7.907, 3.292, 5.699], [7.806, 0.963, 8.906], [4.064, 9.264, 0.634], [10.825, 8.497, 8.549], [0.316, 9.644, 1.116]], "O": [[0.577, 4.656, 9.477], [8.124, 0.606, 10.862], [3.635, 3.378, 2.989], [1.053, 6.172, 0.74], [9.563, 1.219, 2.32], [10.067, 0.071, 4.699], [9.82, 1.86, 9.216], [3.871, 9.871, 5.356], [4.033, 1.41, 6.133], [0.849, 2.896, 1.262], [0.498, 2.23, 3.883], [2.098, 8.522, 1.231], [0.354, 1.311, 6.987], [7.503, 7.728, 6.732], [6.077, 3.263, 6.675], [2.349, 1.532, 9.223], [10.426, 3.568, 7.175], [9.837, 9.778, 7.139], [0.881, 8.82, 4.893], [7.883, 7.193, 2.081], [1.497, 7.204, 9.349], [10.278, 8.554, 10.55], [1.704, 6.89, 3.258], [3.161, 0.654, 0.7], [6.602, 2.471, 4.188], [6.86, 4.579, 2.091], [0.637, 0.245, 10.783], [0.881, 0.062, 2.577], [8.964, 3.704, 3.889], [3.891, 6.274, 7.802], [6.531, 10.888, 5.486], [5.741, 1.415, 8.56], [10.572, 6.859, 7.29], [2.879, 9.958, 9.944], [4.426, 9.05, 2.747], [6.636, 6.354, 9.467], [4.824, 9.07, 7.764], [9.197, 6.695, 4.818], [10.117, 8.443, 2.393], [1.789, 0.533, 5.145], [6.906, 5.739, 4.812], [7.212, 3.399, 9.113], [5.998, 9.87, 10.879], [3.664, 6.427, 1.545], [7.767, 9.192, 3.912], [6.538, 0.545, 1.982], [4.549, 3.834, 8.702], [9.814, 5.448, 2.099], [2.455, 6.882, 5.873], [1.431, 9.503, 7.658], [3.923, 0.822, 3.598], [8.617, 1.689, 6.974], [8.276, 5.118, 6.872], [2.303, 4.262, 6.955], [4.194, 4.969, 5.291], [0.629, 4.8, 4.671], [9.064, 5.614, 10.231], [5.435, 4.548, 0.051], [8.151, 9.584, 1.334], [8.54, 3.141, 0.681], [2.898, 5.057, 10.257], [7.274, 10.112, 8.13], [4.384, 7.721, 10.1]], "Si": [[3.353, 0.377, 5.052], [3.267, 5.578, 6.436], [8.491, 8.641, 2.588], [7.141, 10.671, 0.727], [1.466, 5.83, 10.168], [5.86, 3.023, 8.245], [10.71, 0.821, 3.431], [7.939, 6.413, 5.921], [10.079, 2.046, 7.64], [2.164, 6.964, 1.736], [2.255, 0.399, 10.354]], "Sn": [[4.705, 5.778, 9.607], [8.194, 5.561, 3.279], [0.454, 10.376, 6.093], [7.435, 4.567, 10.781]]}}, "run_times": ["r²SCAN response to a field in our DFT code, 4 runs (100 to 103 atoms): 27 to 30 s each on one H100."]}